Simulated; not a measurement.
{"formula": "Cd3ZnSe4", "space_group": "P-43m", "property": "core-level shift in X-ray photoemission", "of": {"line": "Se 3d", "reference": "2H-NbSe₂, in space group 194"}, "method": {"name": "r²SCAN without spin–orbit coupling, with a core electron taken out of one atom in a supercell of 32 atoms, and the valence electrons relaxed (ΔSCF). Our own script subtracts the reference crystal's result", "program": "VASP 6.6.1, with our DFT code and pydefect 0.10.1 for a charged supercell's images", "known_error": "In our tests on 31 lines of mostly covalent crystals with a gap and no oxygen or halogen, it missed the measured shifts by 0.3 eV on average, usually too high, and by about 0.9 in diamond, AlN and ZnS, while in ionic oxides most shifts were about 1 eV too high."}, "notes": ["The hole leaves the supercell charged. The screening part includes a correction of +0.34 eV for its periodic images, with the electrons' permittivity of 6.5 that our DFT code gives in r²SCAN.", "Counted from the valence band's top, as the known error's measurements of such crystals are too, a shift tells as much of that top as of the atom's charge. Counted from the Fermi level, as most spectra are, the line would lie higher by up to that top's real distance from the conduction band. The top is r²SCAN's, whose error differs between kinds of state, so a small shift between two crystals with unlike tops may be the functional's.", "A positive shift is a higher binding energy than the reference's. The initial-state part is from the level's depth in the ground state, and the screening part is positive where the hole is screened less well than in the reference. Satellites, vibrations and surfaces are left out.", "The level's depth is from the crystal's own cell, and the screening part from two runs of the supercell with the same settings, with the hole and without. There the hole's atom is a species of its own, and the others may have softer PAW files.", "The reference was calculated at its measured structure.", "The remaining notes are on the crystal's structure and ground state.", "The gap in r²SCAN+rVV10 is typically 20 to 30% too narrow, by our tests."], "structure": {"cell": {"a": 5.984}, "sites": [["Cd", "3c", 0, 0.5, 0.5], ["Zn", "1a", 0, 0, 0], ["Se", "4e", 0.2376, 0.2376, 0.2376]], "relaxed_in": "r²SCAN+rVV10", "starting_structure": "a calculated one from the Materials Project"}, "values": {"binding_energy_from_the_valence_band_top_eV": 53.16, "binding_energy_shift_eV": 0.06, "initial_state_part_eV": -0.61, "screening_part_eV": 0.67, "counted_from": "the valence band's top", "reference_counted_from": "the Fermi level"}, "ground_state": {"method": "r²SCAN+rVV10", "program": "our DFT code", "energy_above_hull_meV_per_atom": 9, "magnetic_order": "none"}, "run_times": {"this_property": ["Our DFT code, r²SCAN DFPT permittivity and Born charges with their ground state (8 atoms, 5×5×5 k-mesh, 8×8×8 k-mesh for the density and further k-points of its own for the field's response): 3.4 min on 4 vCPUs (Intel Xeon).", "pydefect, image-charge correction: 2 s on 4 vCPUs (AMD EPYC).", "Its runs, timed or not, include those on its reference."]}}